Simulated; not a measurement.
{"formula": "CuAsO4", "space_group": "I4_1md", "property": "altermagnetism and spin splitting", "method": {"name": "r²SCAN", "program": "dft", "known_error": "Its classing of a given order agreed with a second analysis for all 137 antiferromagnets in our tests, so it is as sure as the calculated order and structure."}, "notes": ["These values belong to the calculated collinear order, which may well not be the real one, and another order would have others.", "The remaining notes are on the crystal's structure and ground state.", "r²SCAN can choose the wrong magnetic order, or give one to a crystal that really has none."], "caution": "The crystal's structure or ground state is in some doubt; see the notes after the results.", "values": {"is_altermagnet": false, "largest_spin_moment_within_a_sphere_μB": 0.96, "best_other_order_less_best_altermagnet_meV_per_magnetic_atom": -7.0}, "structure": {"cell": {"a": 6.245, "c": 5.788}, "sites": [["Cu", "4a", 0, 0, 0], ["As", "4a", 0, 0, 0.4857], ["O", "8b", 0, 0.1913, 0.2561], ["O", "8b", 0, 0.1908, 0.7276]], "relaxed_in": "r²SCAN", "starting_structure": "a calculated one from the Alexandria database"}, "ground_state": {"method": "r²SCAN", "program": "dft", "energy_above_hull_meV_per_atom": 72, "magnetic_order": "antiferromagnetic"}, "notes_on_the_results": {"notes": ["In the calculated order, spins are opposed in 3/4 of the Cu–Cu pairs at 3.44 Å. The real crystal's pattern can be another.", "It isn't an altermagnet, since a translation takes one spin's atoms to the other's, which makes the two spins' bands the same at every k-point. Of the orders that were searched, the best altermagnet lies 7 meV per Cu higher.", "The remaining notes are on the crystal's structure and ground state.", "Another structure of this formula, one built by analogy with a form of AuAsO₄, in space group C2/c, lies 15 meV per atom below the crystal.", "In its magnetic order, a distortion shifts atoms by up to 0.02 Å, which is averaged out in the structure that is given.", "Without a U, the gap in r²SCAN of a compound with moments on an open d shell can be several times too narrow."]}}